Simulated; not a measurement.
{"title": "A matched pair for the selective deposition of Ru: Ru(tmm)(CO)₃, with AcOH as the inhibitor, on oxidised W and on SiO₂", "precursor": "Ru(tmm)(CO)₃ [tricarbonyl(trimethylenemethane)ruthenium]", "inhibitor": "AcOH [acetic acid]", "co-reactant": "H₂ [hydrogen]", "series": ["Selective deposition: Ru(tmm)(CO)₃ [tricarbonyl(trimethylenemethane)ruthenium], after AcOH [acetic acid], on two surfaces. The first is each member in turn, and the second is amorphous SiO₂ with 4.1 OH per nm²", "Selective deposition: Ru(tmm)(CO)₃ [tricarbonyl(trimethylenemethane)ruthenium], after each inhibitor, on two surfaces. The first is amorphous WO₃ with 4.1 OH per nm² (a model of tungsten's native oxide), and the second is amorphous SiO₂ with 4.1 OH per nm²"], "method": "Plane-wave PAW DFT, on periodic slabs. Learned potentials quenched any glass and proposed the poses and paths, and r²SCAN+rVV10 refined the lowest, so it gives the structures, bond lengths and charges. The other functionals' energies are single points on those structures, with hybrids only where the slab has a gap. A lower pose or path may exist, and only a few sorts of first reaction were searched. On a layer those were up to three sorts at what is left of the surface, and one attack on the inhibitor.", "known_errors": "Such calculations failed our test of whether they predict a measured selectivity. A kinetic rule, which we fixed beforehand, turned their energies into a call of growth on one surface, on the other, or with no selectivity. It was right for 22 of 50 published cases (44%), where always saying “no selectivity” is right for 25. Of the 25 selective cases it got 6 and had 3 backwards, and it called 9 of the other 25 selective. Where all the functionals agreed it was right for 19 of 38. On 24 further cases it got 11, as does that same guess. This tests the slabs, the energies and that rule together, and says nothing of any one energy's accuracy. The simpler comparisons of rates that are given here weren't tested themselves, and neither they nor the methods' agreement should be read as a forecast of whether or where a film grows. Each surface is one small, ideal patch, which is taken to stay as it is. A rate is that of the most reactive site that was found, however scarce, so a face with few such sites can seem as reactive as one with many. Steps, grain boundaries, dirt, later reactions, the precursor's decomposition in the gas and the growth of nuclei are left out, so a ratio of first steps' rates isn't a film's selectivity. This method's transition states missed our check against measurements: r²SCAN+rVV10 put 18 of 19, mostly of small molecules on silicon and metals, lower against the gas than experiments do, and was off by 0.38 eV on average (76% of their mean size, or 3.7 decades in a rate at 250 °C), and rev-vdW-DF2 by 0.30 eV (59%). A second check judged r²SCAN+rVV10's mean errors by pass marks that we fixed beforehand. Its measurements are mostly of small molecules, and its desorptions mostly of weakly bound ones, near 200 K. The 55 free-energy barriers to desorption from metals were 22% off, mostly too high, which passes, but is no better than guessing one value for all (rev-vdW-DF2 was 30% off, mostly too low, and misses). Without Au and Ag r²SCAN+rVV10's error is 32%, which would miss. The 31 on bare oxides and graphite were 18% off, which passes (rev-vdW-DF2 was 29% off, and misses). The 20 prefactors of desorption were 1.5 decades off, mostly too high, which only just passes, but is no better than guessing one value for all. The 16 free-energy barriers to a first reaction on metals were 26% off, mostly too low, which misses (rev-vdW-DF2 was 26% off, mostly too low, and misses). The 14 free-energy barriers to a layer's decomposition on metals were 51% off, mostly too high, which misses, and is no better than guessing one value for all (rev-vdW-DF2 was 50% off, and misses). The worst was four times too high, in a perfect layer that left its fragments no free site, and 3 more layers gave no value. The 10 chances that a precursor reacts at a collision were 4.2 decades off, too high in 8, which misses, and is no better than guessing one value for all (rev-vdW-DF2 was 4.0 decades off, too high in 8, and misses). About half of those references are our estimates from the dose that saturates a face, whereas the calculation is for its best site. The 12 chances that H₂ or CH₄ reacts at a collision with a metal were 1.6 decades off, too high in 12, which passes (rev-vdW-DF2 was 1.0 decades off, too high in 10, and passes). The 43 full layers' densities were 27% off, which misses. On metals the outcome was right for 42 of 43 molecules that react on heating, and 18 of 27 that leave whole, which misses. Another 5 of its slowest cases hadn't ended. No rate was checked for a precursor of Mo, Ru or Hf, on a native oxide, or for any precursor on a layer. The SiO₂ slab isn't in its lowest form. The values here count from the slab as it was prepared, unless they say otherwise.", "definitions": "Energies are electronic ones, in eV, with no zero-point term. A binding energy, a top and a reaction energy count from the surface and the molecule apart, and are negative where they lie lower. A reaction's top is its highest saddle, or what stands in for one, and its products may lie higher still. Its barrier is that top above the whole molecule's bound state, as it's given. No barrier was searched between that state and the gas or a path's start, so the desorption barrier is taken as the binding's size. A reaction's values are those of the site where its path was followed, and its product may lie lower at another. A table of the fastest reaction's rates takes each method's own fastest at each temperature. But on a layer each reaction's way in from the gas was followed too, and gives the top where it's the harder step. A layer's loss counts from the intact layer, with any co-reactant apart. It's that of one of the better-held molecules, so a weaker one may go sooner, and the last ones later. A method that has no value for it is given r²SCAN+rVV10's in the fates. Those and the uptakes are a freshly dosed layer's, before any co-reactant. A star marks what is bound to the surface, and ·H a molecule or ligand that has taken up a hydrogen.", "rates": {"about": "Rates are by transition-state theory, from each named method's energies on r²SCAN+rVV10's structures, with a value for each temperature. The spread is the range of the methods' logarithms. rev-vdW-DF2 and optB88-vdW are close kin, so their agreement shows little. Gases are ideal, with their translation, rigid rotation, symmetry number and spin. Calculated vibrations are r²SCAN+rVV10's harmonic ones, of the whole molecule and of the surface's light atoms that it engages. A small imaginary one counts as real, and any under 50 cm⁻¹ is raised to that. Estimated vibrations come from a rule of ours, which turns a gas's rigid motions into soft vibrations and is fitted to calculated ones, so their prefactors are only typical ones. On 919 calculated states, most of them outside that fit, it misses the free energy's thermal part by 12% on average (about 13-fold in a rate at 280 °C), and by far more with bulky ligands, so it's shifted to match a like calculated state where there is one. For a bulky precursor that is bonded or reacting on an insulator's layer, that shift instead comes from fits of ours to how tightly its structure is held, made on about 4,000 calculated states. With each face left out in turn, they miss those states' thermal part by 5% on average (about threefold in a rate at 250 °C). They're less sure in the most crowded states, and at a top that is no saddle. Every site is taken to cover 0.2 nm², to match the calculated one, to ignore its neighbours and to trap each molecule that strikes it while it's empty. Desorption follows from that by detailed balance. “At once” marks a constant over kT/h, about 10¹³ s⁻¹, where this theory fails and no spread is given. A reaction's rate is how fast an unreacted site is converted for good, if that were its only reaction. A product can fall back until its by-product leaves, or until a further step uses it up, which is assumed to take a second. Only the time that a site spends unreacted is counted, so a rate can exceed that step's. A layer's group that leaves as a molecule counts as lost only once it's in the gas. The rate includes the wait for a molecule, so it can't exceed the collisions, and methods that all reach that limit may still differ on the barrier. Tunnelling, other conformers and a weakly bound molecule's free gliding are left out, so the spread isn't the whole error. These are single steps on an ideal face, and not rates of growth.", "celsius": [150, 250, 350], "pressures_Pa": {"precursor": 10, "inhibitor": 100, "co-reactant": 100}}, "surfaces": {"oxidised W": {"is": "amorphous WO₃ with 4.1 OH per nm² (a model of tungsten's native oxide)", "note": "This is one patch of 1.5 nm² of one glass, whose sites differ from each other and from other patches'. All of its W is W(VI), where a real native oxide has lower oxides and the metal beneath it, which can take or give electrons.", "slab's_band_edges_from_the_vacuum_eV": {"r²SCAN+rVV10": {"highest_filled": -8.19, "lowest_empty": -5.36}, "HSE06-D3(BJ)": {"highest_filled": -8.97, "lowest_empty": -5.14}}}, "SiO₂": {"is": "amorphous SiO₂ with 4.1 OH per nm²", "note": "This is one patch of 1.5 nm² of one glass, whose sites differ from each other and from other patches'. It has strained small rings, and hollows about 5 Å deep.", "its_form_here": "These are the values of another form of the surface, 0.02 eV below the prepared one in r²SCAN+rVV10, to which it relaxed once a molecule was taken off.", "slab's_band_edges_from_the_vacuum_eV": {"r²SCAN+rVV10": {"highest_filled": -7.92, "lowest_empty": -1.73}, "HSE06-D3(BJ)": {"highest_filled": -8.86, "lowest_empty": -1.55}}}}, "precursor_on_the_clean_surfaces": {"oxidised W": {"cell": "1.46 nm², 105 atoms before the gas, 1×1 k-points and 540 eV", "doubts": ["Some of these results are doubtful; see the notes after them."], "whole_molecule": {"held_by": "1 hydrogen bond between its O and the face's H", "shortest_distances_Å": {"its O to the face's H": 2.15}, "bader_charge_of_the_bound_molecule_e": 0.05, "binding_energy_eV": {"r²SCAN+rVV10": -0.72, "rev-vdW-DF2": -0.59, "optB88-vdW": -0.84, "HSE06-D3(BJ)": -0.64, "ωB97M-V": -0.74, "spread": "0.25 eV (35%)"}, "vibrations": "calculated", "desorption": {"log10_prefactor_per_second_at_250_C": 17.1, "log10_rate_constant_per_second": {"r²SCAN+rVV10": [9.9, 11.3, 12.2], "rev-vdW-DF2": [11.5, 12.6, "at once"], "optB88-vdW": [8.4, 10.1, 11.2], "HSE06-D3(BJ)": [10.9, 12.1, 12.9], "ωB97M-V": [9.7, 11.1, 12.1], "spread": [3.1, 2.5, null]}}}, "fastest_reaction_by_r²SCAN+rVV10_at_250_C": {"equation": "O–H* + Ru(tmm)(CO)₃ → O–Ru(CO)₃(tmm·H)*", "doubts": ["Some of these results are doubtful; see the notes after them."], "sort": "addition of the face's O–H to its tmm ligand and its Ru", "lengths_at_its_top_Å": {"O–H, parting": 1.41, "H–C, forming": 1.31, "Ru–O, forming": 3.24}, "bader_charge_of_the_gas's_atoms_at_its_end_e": 0.78, "barrier_eV": {"r²SCAN+rVV10": 0.94, "rev-vdW-DF2": 0.94, "optB88-vdW": 0.96, "HSE06-D3(BJ)": 0.82, "ωB97M-V": 0.92, "spread": "0.14 eV (15%)"}, "top_eV": {"r²SCAN+rVV10": 0.22, "rev-vdW-DF2": 0.35, "optB88-vdW": 0.12, "HSE06-D3(BJ)": 0.18, "ωB97M-V": 0.18, "spread": "0.23 eV (105%)"}, "reaction_energy_eV": {"r²SCAN+rVV10": -1.37, "rev-vdW-DF2": -1.12, "optB88-vdW": -1.42, "HSE06-D3(BJ)": -1.3, "ωB97M-V": -1.49, "spread": "0.37 eV (27%)"}, "vibrations": "calculated", "log10_prefactor_per_second_at_250_C": 12.6, "notes_on_the_results": {"doubts": ["Its reaction energy is that of a lower form of the product, to which no way was calculated."]}}, "log10_rate_of_the_fastest_reaction_per_site_per_second": {"r²SCAN+rVV10": [-3.0, -2.6, -3.8], "rev-vdW-DF2": [-4.6, -4.4, -5.8], "optB88-vdW": [-1.8, -1.8, -3.3], "HSE06-D3(BJ)": [-2.5, -2.7, -4.3], "ωB97M-V": [-2.5, -2.2, -2.8], "spread": [2.8, 2.6, 3.0]}, "other_reactions": [{"equation": "Ru(tmm)(CO)₃ → Ru(tmm)(CO)₂* + CO", "r²SCAN+rVV10": {"top_eV": 0.93, "reaction_energy_with_the_by_product_in_the_gas_eV": 0.75}}, {"equation": "Ru(tmm)(CO)₃ → C₇H₅O₃Ru* + H*, by C–H scission", "r²SCAN+rVV10": {"reaction_energy_eV": 0.73}, "notes_on_the_results": {"doubts": ["At 250 °C its product mostly falls back."]}}], "notes_on_the_results": {"doubts": ["D3's coefficients for W switch near these structures, by a step of about 0.13 eV for each such atom, so HSE06-D3(BJ)'s values are less sure."]}}, "SiO₂": {"cell": "1.45 nm², 101 atoms before the gas, 1×1 k-points and 540 eV", "whole_molecule": {"held_by": "1 hydrogen bond between its O and the face's H", "shortest_distances_Å": {"its O to the face's H": 2.04}, "bader_charge_of_the_bound_molecule_e": 0.04, "binding_energy_eV": {"r²SCAN+rVV10": -0.86, "rev-vdW-DF2": -0.73, "optB88-vdW": -1.06, "HSE06-D3(BJ)": -0.93, "ωB97M-V": -0.89, "spread": "0.33 eV (38%)"}, "vibrations": "calculated", "desorption": {"log10_prefactor_per_second_at_250_C": 17.6, "log10_rate_constant_per_second": {"r²SCAN+rVV10": [8.8, 10.5, 11.6], "rev-vdW-DF2": [10.3, 12.7], "optB88-vdW": [6.3, 8.5, 9.9], "HSE06-D3(BJ)": [7.9, 9.8, 11.0], "ωB97M-V": [8.4, 10.2, 11.4]}}}, "fastest_reaction_by_r²SCAN+rVV10_at_250_C": {"equation": "O–H* + Ru(tmm)(CO)₃ → O–Ru(CO)₃(tmm·H)*", "doubts": ["Some of these results are doubtful; see the notes after them."], "sort": "addition of the face's O–H to its tmm ligand and its Ru", "lengths_at_its_top_Å": {"O–H, parting": 1.51, "H–C, forming": 1.3, "Ru–O, forming": 3.41}, "bader_charge_of_the_gas's_atoms_at_its_end_e": 0.73, "barrier_eV": {"r²SCAN+rVV10": 1.03, "rev-vdW-DF2": 0.96, "optB88-vdW": 0.96, "HSE06-D3(BJ)": 1.05, "ωB97M-V": 1.02, "spread": "0.09 eV (9%)"}, "top_eV": {"r²SCAN+rVV10": 0.17, "rev-vdW-DF2": 0.24, "optB88-vdW": -0.1, "HSE06-D3(BJ)": 0.12, "ωB97M-V": 0.13, "spread": "0.34 eV (200%)"}, "reaction_energy_eV": {"r²SCAN+rVV10": -1.23, "rev-vdW-DF2": -1.05, "optB88-vdW": -1.39, "HSE06-D3(BJ)": -1.19, "ωB97M-V": -1.33, "spread": "0.34 eV (28%)"}, "vibrations": "calculated", "log10_prefactor_per_second_at_250_C": 12.0, "notes_on_the_results": {"doubts": ["By r²SCAN+rVV10 at 250 °C its product mostly falls back, so its rate rests on the assumed further step, and would be higher if that is quicker.", "Its reaction energy is that of a lower form of the product, to which no way was calculated."]}}, "log10_rate_of_the_fastest_reaction_per_site_per_second": {"r²SCAN+rVV10": [-3.4, -3.8, -5.5], "rev-vdW-DF2": [-4.3, -5.5, -6.9], "optB88-vdW": [-0.3, -2.2, -4.2], "HSE06-D3(BJ)": [-2.8, -4.1, -5.8], "ωB97M-V": [-3.0, -3.0, -4.6], "spread": [4.0, 3.3, 2.7]}, "other_reactions": [{"equation": "Ru(tmm)(CO)₃ → Ru(tmm)(CO)₂* + CO", "doubts": ["Some of these results are doubtful; see the notes after them."], "r²SCAN+rVV10": {"top_eV": 1.03, "reaction_energy_with_the_by_product_in_the_gas_eV": 0.93}, "notes_on_the_results": {"doubts": ["Its saddle is very loose, or another motion's."]}}]}}, "inhibitor_on_the_clean_surfaces": {"oxidised W": {"cell": "1.46 nm², 105 atoms before the gas, 1×1 k-points and 540 eV", "doubts": ["Some of these results are doubtful; see the notes after them."], "whole_molecule": {"held_by": "2 hydrogen bonds between its O and the face's H and 1 hydrogen bond between its H and the face's O", "shortest_distances_Å": {"its O to the face's H": 1.64, "its H to the face's O": 1.75}, "bader_charge_of_the_bound_molecule_e": 0.05, "binding_energy_eV": {"r²SCAN+rVV10": -1.14, "rev-vdW-DF2": -1.04, "optB88-vdW": -1.19, "HSE06-D3(BJ)": -0.98, "ωB97M-V": -1.08, "spread": "0.21 eV (18%)"}, "vibrations": "calculated", "desorption": {"log10_prefactor_per_second_at_250_C": 17.7, "log10_rate_constant_per_second": {"r²SCAN+rVV10": [5.2, 7.6, 9.2], "rev-vdW-DF2": [6.4, 8.6, 10.0], "optB88-vdW": [4.6, 7.1, 8.8], "HSE06-D3(BJ)": [7.1, 9.2, 10.5], "ωB97M-V": [6.0, 8.2, 9.7], "spread": [2.5, 2.1, 1.7]}}}, "fastest_reaction_by_r²SCAN+rVV10_at_250_C": {"equation": "OH* + AcOH → OAc* + H₂O", "doubts": ["Its top is the highest structure on the lowest way through all that DFT's search calculated, and may be no true saddle.", "Some of these results are doubtful; see the notes after them."], "sort": "condensation of its O–H with the face's O–H group", "lengths_at_its_top_Å": {"O–H, parting": 1.32, "H–O, forming": 1.11, "W–O, forming": 2.21}, "barrier_eV": {"r²SCAN+rVV10": 1.48, "rev-vdW-DF2": 1.47, "optB88-vdW": 1.5, "HSE06-D3(BJ)": 1.57, "ωB97M-V": 1.63, "spread": "0.16 eV (11%)"}, "top_eV": {"r²SCAN+rVV10": 0.34, "rev-vdW-DF2": 0.43, "optB88-vdW": 0.31, "HSE06-D3(BJ)": 0.59, "ωB97M-V": 0.55, "spread": "0.28 eV (82%)"}, "reaction_energy_with_the_by_product_in_the_gas_eV": {"r²SCAN+rVV10": -0.18, "rev-vdW-DF2": -0.17, "optB88-vdW": -0.26, "HSE06-D3(BJ)": -0.13, "ωB97M-V": -0.18, "spread": "0.13 eV (72%)"}, "vibrations": "calculated", "log10_prefactor_per_second_at_250_C": 12.4, "notes_on_the_results": {"doubts": ["An approximate top stands in for its transition state, so its rate is rough."]}}, "log10_rate_of_the_fastest_reaction_per_site_per_second": {"r²SCAN+rVV10": [-2.3, -3.5, -2.9], "rev-vdW-DF2": [-4.0, -4.3, -3.6], "optB88-vdW": [-3.2, -3.2, -2.7], "HSE06-D3(BJ)": [-5.0, -5.8, -4.9], "ωB97M-V": [-3.1, -4.6, -4.6], "spread": [2.7, 2.6, 2.2]}, "other_reactions": [{"equation": "AcOH → OAc* + H*, by O–H scission", "doubts": ["Some of these results are doubtful; see the notes after them."], "r²SCAN+rVV10": {"top_eV": -0.32, "reaction_energy_eV": -0.91}, "notes_on_the_results": {"doubts": ["At 250 °C its product mostly falls back.", "Its saddle is DFT's version of a proposed path's top, and wasn't joined to the reactants and the product, so a higher one may lie on the way."]}}], "notes_on_the_results": {"doubts": ["D3's coefficients for W switch near these structures, by a step of about 0.13 eV for each such atom, so HSE06-D3(BJ)'s values are less sure."]}}, "SiO₂": {"cell": "1.45 nm², 101 atoms before the gas, 1×1 k-points and 540 eV", "whole_molecule": {"held_by": "2 hydrogen bonds between its O and the face's H and 1 hydrogen bond between its H and the face's O", "shortest_distances_Å": {"its O to the face's H": 1.74, "its H to the face's O": 1.82}, "bader_charge_of_the_bound_molecule_e": 0.03, "binding_energy_eV": {"r²SCAN+rVV10": -1.1, "rev-vdW-DF2": -1.05, "optB88-vdW": -1.18, "HSE06-D3(BJ)": -1.12, "ωB97M-V": -1.06, "spread": "0.13 eV (12%)"}, "vibrations": "calculated", "desorption": {"log10_prefactor_per_second_at_250_C": 17.8, "log10_rate_constant_per_second": {"r²SCAN+rVV10": [5.9, 8.2, 9.7], "rev-vdW-DF2": [6.5, 8.7, 10.1], "optB88-vdW": [4.9, 7.4, 9.0], "HSE06-D3(BJ)": [5.7, 8.0, 9.6], "ωB97M-V": [6.4, 8.6, 10.0], "spread": [1.6, 1.3, 1.1]}}}, "fastest_reaction_by_r²SCAN+rVV10_at_250_C": {"equation": "OH* + AcOH → OAc* + H₂O", "sort": "condensation of its O–H with the face's O–H group", "lengths_at_its_top_Å": {"O–H, parting": 1.17, "Si–O, parting": 1.78, "H–O, forming": 1.22, "Si–O, forming": 1.84}, "barrier_eV": {"r²SCAN+rVV10": 1.08, "rev-vdW-DF2": 1.09, "optB88-vdW": 1.15, "HSE06-D3(BJ)": 1.16, "ωB97M-V": 1.15, "spread": "0.08 eV (7%)"}, "top_eV": {"r²SCAN+rVV10": -0.02, "rev-vdW-DF2": 0.04, "optB88-vdW": -0.04, "HSE06-D3(BJ)": 0.04, "ωB97M-V": 0.09, "spread": "0.13 eV"}, "reaction_energy_with_the_by_product_in_the_gas_eV": {"r²SCAN+rVV10": 0.02, "rev-vdW-DF2": 0.08, "optB88-vdW": -0.01, "HSE06-D3(BJ)": 0.03, "ωB97M-V": -0.02, "spread": "0.10 eV"}, "the_same_with_the_product_settled_to_a_lower_form_which_the_rates_do_not_use_eV": {"r²SCAN+rVV10": -0.14, "rev-vdW-DF2": -0.14, "optB88-vdW": -0.2, "HSE06-D3(BJ)": -0.17, "ωB97M-V": -0.16, "spread": "0.06 eV (43%)"}, "desorption_barrier_of_the_by_product_eV": {"r²SCAN+rVV10": 0.55, "rev-vdW-DF2": 0.53, "optB88-vdW": 0.59, "HSE06-D3(BJ)": 0.54, "ωB97M-V": 0.48, "spread": "0.11 eV (20%)"}, "vibrations": "calculated", "log10_prefactor_per_second_at_250_C": 12.2}, "log10_rate_of_the_fastest_reaction_per_site_per_second": {"r²SCAN+rVV10": [-0.1, 0.0, 0.0], "rev-vdW-DF2": [-0.7, -0.6, -0.6], "optB88-vdW": [-0.5, 0.1, 0.1], "HSE06-D3(BJ)": [-0.9, -0.6, -0.6], "ωB97M-V": [-1.3, -1.1, -0.9], "spread": [1.2, 1.2, 1.0]}, "other_reactions": [{"equation": "AcOH → OAc* + H*, by O–H scission, opening one of the face's Si–O bonds", "doubts": ["Its top is the highest structure on the lowest way through all that DFT's search calculated, and may be no true saddle.", "Some of these results are doubtful; see the notes after them."], "r²SCAN+rVV10": {"top_eV": -0.06, "reaction_energy_eV": -0.92}, "notes_on_the_results": {"doubts": ["At 250 °C its product mostly falls back.", "Its top has no imaginary vibration among the atoms that were moved, so it's very flat, or needs more of the face to move."]}}]}}, "inhibitor_layers": {"oxidised W": {"form": "a layer of C₂H₃O₂ from AcOH, held by O–W bonds, in place of some of the face's OH (AcOH + OH* → C₂H₃O₂* + H₂O)", "doubts": ["Some of these results are doubtful; see the notes after them."], "molecules_in_the_cell": 5, "molecules_per_nm2": 3.4, "height_Å": 2.2, "bonds_to_the_face": {"O–W": {"for_each_molecule": 1.0, "mean_Å": 1.91}}, "hydrogen_bonds": {"the face's O–H to its O": {"for_each_molecule": 0.2, "mean_Å": 1.33}}, "share_of_the_face_hidden_from_above": 0.59, "widest_opening_from_above_Å": 6.4, "widest_opening_with_one_missing_Å": 6.0, "face's_protons_left_in_the_cell": {"O–H": 1}, "energy_of_adding_the_first_eV": {"r²SCAN+rVV10": -0.18, "rev-vdW-DF2": -0.17, "optB88-vdW": -0.26, "HSE06-D3(BJ)": -0.12, "ωB97M-V": -0.18, "spread": "0.14 eV (78%)"}, "loss_by_heat": {"equation": "C₂H₃O₂* + H* → AcOH", "doubts": ["Some of these results are doubtful; see the notes after them."], "top_eV": {"r²SCAN+rVV10": 0.8, "rev-vdW-DF2": 0.76, "optB88-vdW": 0.77, "HSE06-D3(BJ)": 0.86, "ωB97M-V": 0.83, "spread": "0.10 eV (12%)"}, "reaction_energy_with_the_by_product_in_the_gas_eV": {"r²SCAN+rVV10": 1.48, "rev-vdW-DF2": 1.29, "optB88-vdW": 1.44, "HSE06-D3(BJ)": 1.33, "ωB97M-V": 1.52, "spread": "0.23 eV (16%)"}, "vibrations": "calculated", "log10_rate_per_molecule_per_second": {"r²SCAN+rVV10": [0.6, 3.9, 6.0], "rev-vdW-DF2": [2.8, 5.4, 6.7], "optB88-vdW": [1.1, 4.3, 6.3], "HSE06-D3(BJ)": [2.3, 4.6, 5.9], "ωB97M-V": [0.1, 3.6, 5.7], "spread": [2.7, 1.8, 1.0]}, "notes_on_the_results": {"doubts": ["One of its bonds parts where no saddle was located, so its saddle is that of another stage.", "D3's coefficients for W switch near these structures, by a step of about 0.13 eV for each such atom, so HSE06-D3(BJ)'s values are less sure.", "The step C₂H₃O₂* + H* → AcOH uses up a cell's 1 remaining acidic H, so by itself it can take at most 1 of its 5 molecules, and only thins the layer.", "The layer is crowded, in that its weakest molecule gains 0.4 eV less than a lone one in r²SCAN+rVV10. Any one molecule's loss can relieve that, so a fast loss may only thin the layer."]}}, "loss_by_H₂": {"equation": "C₂H₃O₂* + H₂ → AcOH + H*", "doubts": ["An estimate of a top's vibrations is raised by 0.15 eV at 500 K, which is the median excess of the calculated ones in like losses.", "Some of these results are doubtful; see the notes after them."], "top_eV": {"r²SCAN+rVV10": 0.92, "rev-vdW-DF2": 0.98, "optB88-vdW": 1.03, "HSE06-D3(BJ)": 0.9, "ωB97M-V": 1.07, "spread": "0.17 eV (18%)"}, "reaction_energy_with_the_by_product_in_the_gas_eV": {"r²SCAN+rVV10": 0.92, "rev-vdW-DF2": 0.79, "optB88-vdW": 0.98, "HSE06-D3(BJ)": 0.57, "ωB97M-V": 0.71, "spread": "0.41 eV (45%)"}, "vibrations": "calculated and estimated", "log10_rate_per_molecule_per_second": {"r²SCAN+rVV10": [-8.0, -5.8, -4.3], "rev-vdW-DF2": [-8.7, -6.4, -4.8], "optB88-vdW": [-9.3, -6.9, -5.2], "HSE06-D3(BJ)": [-7.7, -5.6, -4.1], "ωB97M-V": [-9.7, -7.2, -5.5], "spread": [2.0, 1.6, 1.4]}, "notes_on_the_results": {"doubts": ["A constrained structure stands in for its transition state, so its rate is rough.", "D3's coefficients for W switch near these structures, by a step of about 0.13 eV for each such atom, so HSE06-D3(BJ)'s values are less sure.", "The layer is crowded, in that its weakest molecule gains 0.4 eV less than a lone one in r²SCAN+rVV10. Any one molecule's loss can relieve that, so a fast loss may only thin the layer."]}}, "notes_on_the_results": {"doubts": ["By r²SCAN+rVV10 this form wouldn't be taken up in 100 s at 100 Pa and then stay for a second, between 100 and 300 °C, so the layer may not form.", "The layer that we call full hides 59% of the face, not counting the face's own groups, and has an opening 6.4 Å wide. Molecules in another form might fill that.", "D3's coefficients for W switch near these structures, by a step of about 0.13 eV for each such atom, so HSE06-D3(BJ)'s values are less sure."]}}, "SiO₂": {"form": "a layer of C₂H₃O₂ from AcOH, held by O–Si bonds, in place of some of the face's OH (AcOH + OH* → C₂H₃O₂* + H₂O)", "molecules_in_the_cell": 5, "molecules_per_nm2": 3.4, "height_Å": 2.2, "bonds_to_the_face": {"O–Si": {"for_each_molecule": 1.0, "mean_Å": 1.65}}, "hydrogen_bonds": {"the face's O–H to its O": {"for_each_molecule": 0.2, "mean_Å": 1.73}}, "share_of_the_face_hidden_from_above": 0.6, "widest_opening_from_above_Å": 4.5, "widest_opening_with_one_missing_Å": 7.0, "face's_protons_left_in_the_cell": {"O–H": 1}, "energy_of_adding_the_first_eV": {"r²SCAN+rVV10": -0.14, "rev-vdW-DF2": -0.14, "optB88-vdW": -0.2, "HSE06-D3(BJ)": -0.17, "ωB97M-V": -0.16, "spread": "0.06 eV (43%)"}, "loss_by_heat": {"equation": "C₂H₃O₂* + H* → AcOH", "doubts": ["Some of these results are doubtful; see the notes after them."], "top_eV": {"r²SCAN+rVV10": 1.04, "rev-vdW-DF2": 0.92, "optB88-vdW": 0.96, "HSE06-D3(BJ)": 1.13, "ωB97M-V": 1.04, "spread": "0.21 eV (20%)"}, "reaction_energy_with_the_by_product_in_the_gas_eV": {"r²SCAN+rVV10": 1.58, "rev-vdW-DF2": 1.35, "optB88-vdW": 1.54, "HSE06-D3(BJ)": 1.57, "ωB97M-V": 1.6, "spread": "0.25 eV (16%)"}, "vibrations": "calculated", "log10_rate_per_molecule_per_second": {"r²SCAN+rVV10": [0.2, 3.3, 5.2], "rev-vdW-DF2": [2.6, 4.8, 6.3], "optB88-vdW": [0.8, 3.9, 5.8], "HSE06-D3(BJ)": [0.0, 2.8, 4.6], "ωB97M-V": [0.0, 3.3, 5.2], "spread": [2.6, 2.0, 1.7]}, "notes_on_the_results": {"doubts": ["The step C₂H₃O₂* + H* → AcOH uses up a cell's 1 remaining acidic H, so by itself it can take at most 1 of its 5 molecules, and only thins the layer.", "The layer is crowded, in that its weakest molecule gains 0.3 eV less than a lone one in r²SCAN+rVV10. Any one molecule's loss can relieve that, so a fast loss may only thin the layer."]}}, "loss_by_H₂": {"equation": "C₂H₃O₂* + H₂ → AcOH + H*", "doubts": ["Some of these results are doubtful; see the notes after them."], "top_eV": {"r²SCAN+rVV10": 1.58, "rev-vdW-DF2": 1.58, "optB88-vdW": 1.64, "HSE06-D3(BJ)": 1.6, "ωB97M-V": 1.76, "spread": "0.18 eV (11%)"}, "reaction_energy_with_the_by_product_in_the_gas_eV": {"r²SCAN+rVV10": 1.15, "rev-vdW-DF2": 1.04, "optB88-vdW": 1.22, "HSE06-D3(BJ)": 1.04, "ωB97M-V": 1.14, "spread": "0.18 eV (16%)"}, "vibrations": "calculated", "log10_rate_per_molecule_per_second": {"r²SCAN+rVV10": [-16.6, -12.8, -10.3], "rev-vdW-DF2": [-16.5, -12.8, -10.2], "optB88-vdW": [-17.3, -13.4, -10.8], "HSE06-D3(BJ)": [-16.8, -13.0, -10.4], "ωB97M-V": [-18.7, -14.5]}, "notes_on_the_results": {"doubts": ["The layer is crowded, in that its weakest molecule gains 0.3 eV less than a lone one in r²SCAN+rVV10. Any one molecule's loss can relieve that, so a fast loss may only thin the layer."]}}}}, "precursor_on_a_full_layer": {"oxidised W": "It isn't given here, since this layer isn't shown to stay at any of these temperatures, by any of the methods.", "SiO₂": {"note": "These take the layer as given, though r²SCAN+rVV10 doesn't show it to stay at 150 or 250 or 350 °C.", "cell": "1.45 nm², with 126 atoms in the slab and its layer, 1×1 k-points and a cutoff of 540 eV", "whole_molecule": {"held_by": "no bond or hydrogen bond, going by distances", "shortest_distances_Å": {"its C to an inhibitor's O": 3.03}, "height_of_its_Ru_above_the_undisturbed_layer's_highest_heavy_atom_Å": 0.7, "bader_charge_of_the_bound_molecule_e": 0.01, "binding_energy_eV": {"r²SCAN+rVV10": -0.61, "rev-vdW-DF2": -0.54, "optB88-vdW": -0.8, "HSE06-D3(BJ)": -0.64, "ωB97M-V": -0.66, "spread": "0.26 eV (43%)"}, "vibrations": "estimated", "desorption": {"log10_prefactor_per_second_at_250_C": 17.6, "log10_rate_constant_per_second": {"r²SCAN+rVV10": [11.6, 12.8, "at once"], "rev-vdW-DF2": [12.5, "at once", "at once"], "optB88-vdW": [9.4, 12.0], "HSE06-D3(BJ)": [11.2, 12.4, "at once"], "ωB97M-V": [12.3, "at once"]}}}, "fastest_reaction_by_r²SCAN+rVV10_at_250_C": {"equation": "[C₂H₃O₂]* + Ru(tmm)(CO)₃ → [C₂H₃O₂]Ru(tmm)(CO)₂* + CO, where the inhibitor's group is in square brackets", "doubts": ["Some of these results are doubtful; see the notes after them."], "sort": "an attack at a lone pair of the inhibitor's O", "lengths_at_its_top_Å": {"Ru–C, parting": 2.78, "Ru–O, forming": 2.63}, "barrier_eV": {"r²SCAN+rVV10": 1.86, "rev-vdW-DF2": 1.84, "optB88-vdW": 1.81, "HSE06-D3(BJ)": 1.89, "ωB97M-V": 1.73, "spread": "0.16 eV (9%)"}, "reaction_energy_with_the_by_product_in_the_gas_eV": {"r²SCAN+rVV10": 0.91, "rev-vdW-DF2": 0.96, "optB88-vdW": 0.74, "HSE06-D3(BJ)": 0.88, "ωB97M-V": 0.65, "spread": "0.31 eV (34%)"}, "desorption_barrier_of_the_by_product_eV": {"r²SCAN+rVV10": 0.15, "rev-vdW-DF2": 0.15, "optB88-vdW": 0.23, "HSE06-D3(BJ)": 0.18, "ωB97M-V": 0.17, "spread": "0.08 eV (53%)"}, "vibrations": "estimated", "log10_prefactor_per_second_at_250_C": 13.5, "notes_on_the_results": {"doubts": ["Its saddle wasn't followed down to the reactants and the products."]}}, "log10_rate_of_the_fastest_reaction_per_site_per_second": {"r²SCAN+rVV10": [-15.7, -12.7, -10.7], "rev-vdW-DF2": [-16.3, -13.2, -11.1], "optB88-vdW": [-12.9, -10.5, -8.8], "HSE06-D3(BJ)": [-15.6, -12.6, -10.6]}, "other_reactions": [{"equation": "O–H* + Ru(tmm)(CO)₃ → O–Ru(CO)₃(tmm·H)*", "doubts": ["Some of these results are doubtful; see the notes after them."], "notes_on_the_results": {"doubts": ["At 250 °C its product mostly falls back.", "Its saddle wasn't followed down to the reactants and the products.", "Other bonds changed too, or an inhibitor was pushed up, and the energies include that."]}}]}}, "precursor_on_a_layer_with_one_molecule_missing": {"oxidised W": "It isn't given here, since this layer isn't shown to stay at any of these temperatures, by any of the methods.", "SiO₂": {"note": "These take the layer as given, though r²SCAN+rVV10 doesn't show it to stay at 150 or 250 or 350 °C.", "cell": "1.45 nm², with 121 atoms in the slab and its layer, 1×1 k-points and a cutoff of 540 eV", "whole_molecule": {"held_by": "no bond or hydrogen bond, going by distances", "shortest_distances_Å": {"its O to an inhibitor's C": 2.84}, "height_of_its_Ru_above_the_undisturbed_layer's_highest_heavy_atom_Å": 0.1, "bader_charge_of_the_bound_molecule_e": 0.0, "binding_energy_eV": {"r²SCAN+rVV10": -0.65, "rev-vdW-DF2": -0.53, "optB88-vdW": -0.79, "HSE06-D3(BJ)": -0.65, "ωB97M-V": -0.69, "spread": "0.26 eV (40%)"}, "vibrations": "estimated", "desorption": {"log10_prefactor_per_second_at_250_C": 17.6, "log10_rate_constant_per_second": {"r²SCAN+rVV10": [11.2, 12.4, "at once"], "rev-vdW-DF2": [12.6, "at once", "at once"], "optB88-vdW": [9.5, 11.0, 12.1], "HSE06-D3(BJ)": [11.1, 12.4, "at once"], "ωB97M-V": [10.6, 12.0, 12.9], "spread": [3.1, null, null]}}}, "fastest_reaction_by_r²SCAN+rVV10_at_250_C": {"equation": "O–H* + Ru(tmm)(CO)₃ → O–Ru(CO)₃(tmm·H)*", "doubts": ["Some of these results are doubtful; see the notes after them."], "sort": "addition of the face's O–H to its tmm ligand and its Ru", "lengths_at_its_top_Å": {"O–H, parting": 1.6, "H–C, forming": 1.23, "Ru–O, forming": 2.99}, "barrier_eV": {"r²SCAN+rVV10": 1.44, "rev-vdW-DF2": 1.32, "optB88-vdW": 1.26, "HSE06-D3(BJ)": 1.42, "ωB97M-V": 1.42, "spread": "0.18 eV (12%)"}, "top_eV": {"r²SCAN+rVV10": 0.79, "rev-vdW-DF2": 0.79, "optB88-vdW": 0.47, "HSE06-D3(BJ)": 0.77, "ωB97M-V": 0.73, "spread": "0.32 eV (41%)"}, "reaction_energy_eV": {"rev-vdW-DF2": -0.29, "optB88-vdW": -0.68, "HSE06-D3(BJ)": -0.39, "ωB97M-V": -0.5}, "vibrations": "calculated and estimated", "log10_prefactor_per_second_at_250_C": 12.5, "notes_on_the_results": {"doubts": ["By r²SCAN+rVV10 at 250 °C its product mostly falls back, so its rate rests on the assumed further step, and would be higher if that is quicker."]}}, "log10_rate_of_the_fastest_reaction_per_site_per_second": {"r²SCAN+rVV10": [-10.7, -10.4, -10.7], "rev-vdW-DF2": [-11.3, -11.0], "optB88-vdW": [-7.0, -8.0, -8.0], "HSE06-D3(BJ)": [-10.5, -10.8, -10.1], "ωB97M-V": [-9.9, -9.8, -8.6]}, "other_reactions": [{"equation": "Ru(tmm)(CO)₃ → Ru(tmm)(CO)₂* + CO", "r²SCAN+rVV10": {"top_eV": 1.25, "reaction_energy_with_the_by_product_in_the_gas_eV": 1.31}}, {"equation": "[C₂H₃O₂]* + Ru(tmm)(CO)₃ → [C₂H₃O₂]Ru(tmm)(CO)₂* + CO, where the inhibitor's group is in square brackets", "doubts": ["Some of these results are doubtful; see the notes after them."], "r²SCAN+rVV10": {"reaction_energy_with_the_by_product_in_the_gas_eV": 0.98}, "notes_on_the_results": {"doubts": ["Its saddle wasn't followed down to the reactants and the products."]}}]}}, "comparison": {"about": "These are calculated steps on ideal slabs, and no forecast of whether or where a film grows, even where the methods agree. A rule that we built on such steps called 22 of 50 published cases of selective deposition rightly (44%), where always saying “no selectivity” gets 25. What follows comes from the same states as the rates above. The precursor's uptake is how often an empty site gains it for at least a second. Where the bound molecule stays that long, every collision is assumed to count, less any that a calculated saddle before that state turns back. Otherwise it's the collisions times the chance of its likeliest reaction that leaves its central atom there. It has a range where a product can fall back or carry that atom off, or where the whole molecule, if it ignored its neighbours, would fill most sites but leaves within a second, as the further step that uses that state up takes a second or no time. Where r²SCAN+rVV10 has a by-product leave within that second, its calculated exit is the further step, and gives no range. By our own criterion the inhibitor stays where a lone molecule takes the layer's form within 100 s at 100 Pa, and then can't return to the gas within a second. A form that loses an H to a metal, or an acidic one to a bare metallic nitride's N or a metal's adsorbed O (whose hop to the metal is assumed), stays instead unless it's over 0.2 eV uphill in free energy, with that H adsorbed or gone as H₂ at 0.1 Pa, and always where we lack the H's energy. The layer is then taken to be complete, unless heat removes one of its molecules, or takes one over the top of a scission on a metal (other than a β hydrogen's), within a second, which may only thin it, and the precursor then has no rate. Nor has it where a form that wouldn't last crosses such a top, or loses one of two fragments other than H, sooner than it returns to the gas. Otherwise, where no form stays the surface is taken to be clean, though a few molecules may still break there, and where only another form does, whose layer wasn't calculated, the precursor has no rate. A layer is full by our own cut-off on what a further molecule gains, and a missing molecule's site is as it was before the inhibitor came. Further bonds, cross-links and reactions of a molecule's leftover ligands are left out, and only a few sorts of loss were searched. A form that has given off a by-product is assumed not to return, though on a hydroxylated oxide it might, by taking a neighbouring OH's proton.", "the_inhibitor's_fate": {"oxidised W": {"r²SCAN+rVV10": ["reacts too slowly to stay", "reacts too slowly to stay", "reacts too slowly to stay"], "rev-vdW-DF2": ["reacts too slowly to stay", "reacts too slowly to stay", "reacts too slowly to stay"], "optB88-vdW": ["reacts too slowly to stay", "reacts too slowly to stay", "reacts too slowly to stay"], "HSE06-D3(BJ)": ["reacts too slowly to stay", "reacts too slowly to stay", "reacts too slowly to stay"], "ωB97M-V": ["reacts too slowly to stay", "reacts too slowly to stay", "reacts too slowly to stay"]}, "SiO₂": {"r²SCAN+rVV10": ["is thinned by heat", "is thinned by heat", "is thinned by heat"], "rev-vdW-DF2": ["is thinned by heat", "is thinned by heat", "is thinned by heat"], "optB88-vdW": ["is thinned by heat", "is thinned by heat", "is thinned by heat"], "HSE06-D3(BJ)": ["stays", "is thinned by heat", "is thinned by heat"], "ωB97M-V": ["is thinned by heat", "is thinned by heat", "is thinned by heat"]}}, "log10_of_the_precursor's_uptake_on_oxidised W_over_that_on_SiO₂": {"without the inhibitor": {"r²SCAN+rVV10": [0.4, 1.2, "-0.9 to 3.2"], "rev-vdW-DF2": [-0.3, "-0.7 to 1.1", "-2.4 to 3.6"], "optB88-vdW": [-1.6, "-1.3 to 0.4", "-2.7 to 2.7"], "HSE06-D3(BJ)": [0.3, "0.0 to 1.5", "-1.9 to 3.9"], "ωB97M-V": [0.4, 0.9, "-0.3 to 1.8"], "spread": [2.0, 2.5, 2.4]}}, "at_250_C": {"the inhibitor": "By r²SCAN+rVV10, on oxidised W the inhibitor reacts too slowly to stay, and on SiO₂ it is thinned by heat. On oxidised W the inhibitor would react in about 10^3.5 s, so a longer dose or a slightly lower barrier would leave some of it. On oxidised W the inhibitor's own barrier is rough, as its top is no saddle. On SiO₂ heat removes a better-held molecule of the layer in about 10^-3 s (C₂H₃O₂* + H* → AcOH, +1.6 eV), but that uses up the acidic H, and so only thins it. What that leaves can differ from the calculated gap.", "without the inhibitor": "By r²SCAN+rVV10, on oxidised W the precursor is taken up by reacting (O–H* + Ru(tmm)(CO)₃ → O–Ru(CO)₃(tmm·H)*), at about 10^-3 s⁻¹. On SiO₂ the precursor is taken up by reacting (O–H* + Ru(tmm)(CO)₃ → O–Ru(CO)₃(tmm·H)*), at about 10^-4 s⁻¹. Its calculated uptake is at least tenfold faster on oxidised W by r²SCAN+rVV10, but left undecided between the two by rev-vdW-DF2, optB88-vdW and HSE06-D3(BJ), but within tenfold on the two by ωB97M-V."}}}